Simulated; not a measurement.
{"formula": "Ca2IrB", "space_group": "R3m", "property": "orbital make-up of the electronic states", "method": {"name": "r²SCAN+rVV10, with Löwdin's projections of the states", "program": "our DFT code", "known_error": "In our tests on 61 crystals, our DFT code and VASP agreed within 0.05 eV on a centre and 1 point on a share nine times in ten, but another choice of orbitals often changes a share by 10 to 60% of itself, and typically moves a centre by 0.1 eV, or by 0.3 for an early metal's d and 0.7 for a metal's p."}, "notes": ["Our DFT code projects the states on free atoms' orbitals, made orthogonal by Löwdin's method, and our own script averages over energy, so counts and shares are approximate.", "A shell's centre is the mean energy of the middle 80% of its filled states, over all its element's atoms, and its marks are the means around their 10% and 90% points. Its count includes its share of the bonds, so a formally empty shell has one too.", "Energies are from the Fermi level, and states are counted down to −12 eV, or −17 for B 2p. A shell may have gaps between its marks, so its centre is a mean and needn't be a level. Weight in a distant band can pull a mark far out, and the centre too.", "Densities of states are of both spins, and are converged to about 5%, except beside narrow peaks and in dips. Those at the Fermi level are averaged over about 0.1 eV, so beside a steep edge they take in its tail.", "The rest of the states lies in shells that aren't named, such as most elements' outer s, or in no orbital, as between the atoms. Most metals' empty p shells aren't projected on, so their neighbours' counts and shares take in part of that weight.", "The empty d shell of Ca is projected on for the shares, and not for the counts.", "The d shell of Ca is wide enough to take in part of the neighbours' states, so its weight at the Fermi level can be too high.", "These states are calculated without spin–orbit coupling, which would split Ir 5d."], "structure": {"cell": {"a": 3.654, "c": 23.186}, "sites": [["Ca", "3a", 0, 0, 0], ["Ca", "3a", 0, 0, 0.183], ["Ir", "3a", 0, 0, 0.4247], ["B", "3a", 0, 0, 0.7582]], "relaxed_in": "r²SCAN+rVV10", "starting_structure": "a calculated one from the Alexandria database"}, "values": {"filled_shells": {"Ir 5d": {"electrons_per_atom": 8.1, "centre_eV": -3.53, "lower_mark_eV": -5.8, "upper_mark_eV": -2.0}, "B 2p": {"electrons_per_atom": 2.7, "centre_eV": -4.09, "lower_mark_eV": -5.5, "upper_mark_eV": -1.1}}, "states_at_the_fermi_level_per_eV_per_atom": 0.55, "mean_states_per_eV_per_atom_in_ranges_from_the_fermi_level": {"−1.5 to 0 eV": 0.41, "−0.3 to 0 eV": 0.55, "0 to 0.3 eV": 0.53, "0 to 1.5 eV": 0.73}, "shares_at_the_fermi_level_percent": {"Ca 3d": 43, "Ir 5d": 19, "B 2p": 11, "the rest": 28}, "states_at_the_fermi_level_per_eV_per_atom_of_its_element": {"Ca 3d": 0.47, "Ir 5d": 0.41, "B 2p": 0.24}}, "ground_state": {"method": "r²SCAN+rVV10", "program": "our DFT code", "energy_above_hull_meV_per_atom": 34, "magnetic_order": "none"}, "notes_on_the_results": {"notes": ["Within 1.5 eV of the Fermi level the density of states, per eV and atom and averaged over about 0.1 eV, is highest (1.04) at the upper end of that range. Within 1.5 eV of the Fermi level it is lowest (0.16) at −1.05 eV.", "The remaining notes are on the crystal's structure and ground state.", "Another structure of this formula, one from our own calculations in space group P-3m1, lies 34 meV per atom below the crystal."]}, "run_times": {"this_property": ["Our DFT code, r²SCAN+rVV10 single point with density of states, 2 runs (4 atoms, 11×11×11 k-mesh, 21×21×21 k-mesh for the density of states): 20 to 24 s each on 16 vCPUs (AMD EPYC).", "Of these, the runs added for the analysis of the shells (methods run: r²SCAN+rVV10) used 6.4 vCPU-minutes.", "Of these, the runs added for the analysis of the Fermi level (methods run: r²SCAN+rVV10) used 5.3 vCPU-minutes.", "A calculation may also rest on runs that weren't added for it."]}}